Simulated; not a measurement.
{"formula": "TiSi2", "space_group": "Fddd", "property": "the elastic constants, and the bulk, shear and Young's moduli", "method": {"name": "small strains, starting from the crystal as relaxed in AM05", "program": "VASP 6.6.1", "run_in": "AM05", "as_run": ["VASP strained the relaxed crystal, in AM05."], "in_general": "The cell is strained slightly along each independent direction, its atoms are relaxed, and the elastic constants are read from the stresses, in the ground state's own method and magnetic order. The moduli are Hill's means for a dense polycrystal at 0 K. They say how a perfect crystal gives at first, and nothing of when it yields or breaks. Our DFT code, VASP or ABINIT gives the forces and stresses, and our own scripts fit the constants to them. Outside our DFT code they also relax the atoms, and they correct VASP's stress for its cutoff."}, "notes": ["VASP strained the relaxed crystal, in AM05."], "structure": {"origin_choice": 2, "cell": {"a": 4.745, "b": 8.138, "c": 8.505}, "sites": [["Ti", "8a", 0.125, 0.125, 0.125], ["Si", "16f", 0.125, 0.4615, 0.125]], "relaxed_in": "AM05", "starting_structure": "a measured one from the Crystallography Open Database"}, "values": {"bulk_modulus_in_GPa": 158, "shear_modulus_in_GPa": 123, "Young's_modulus_in_GPa": 293}, "notes_on_the_results": {"notes": ["Elastic constants in GPa (atoms relaxed under strains of about 2%, x along a and y in the plane of a and b): C₁₁ = 350, C₁₂ = 32.8, C₁₃ = 87.9, C₂₂ = 355, C₂₃ = 26.7, C₃₃ = 436, C₄₄ = 73.9, C₅₅ = 111, C₆₆ = 128.", "A polycrystal, by Hill's mean: bulk modulus 158 GPa, shear modulus 123 GPa, Young's modulus 293 GPa, Poisson's ratio 0.19."]}, "run_times": {"this_calculation": ["The learned potential PET-OMat, finite-difference Hessian to precondition DFT's relaxation, 6 runs (6 atoms): 7 to 10 s each on 4 vCPUs (Intel Xeon), summing to 51 s.", "VASP, AM05 relaxation in a fixed cell for the elastic constants, 6 runs (6 atoms, 15×15×15 k-mesh): from 5.3 min (2 steps) to 12 min (3 steps) on 16 vCPUs (AMD EPYC), summing to 52 min.", "Together these used 14 vCPU-hours."]}}